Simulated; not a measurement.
{"formula": "CdSnSbP", "space_group": "Cc", "property": "refractive index and optical absorption", "method": {"name": "r²SCAN+rVV10 by independent particles, moved to HSE06's gap, without excitons, local fields, phonons or spin–orbit coupling", "program": "dft", "known_error": "In our tests on 54 crystals with direct gaps over 1.2 eV, it missed the refractive index measured below the gap by 3% on average, while Abbe numbers were about a quarter too high, and absorption near the edge was often only half the measured."}, "notes": ["If p, d or f levels of Sb form a band edge, spin–orbit coupling mixes them, which can shrink the spread between polarisations.", "The remaining notes are on the crystal's structure and ground state.", "The ground state's two gaps alone don't show whether spin–orbit coupling has inverted the bands."], "caution": "Some of these results are doubtful; see the notes after them.", "structure": {"cell": {"a": 8.802, "b": 8.812, "c": 7.43, "beta": 125.24}, "sites": [["Cd", "4a", 0, 0.1485, 0], ["Sn", "4a", 0.0354, 0.3878, 0.5012], ["Sb", "4a", 0.1457, 0.121, 0.7503], ["P", "4a", 0.1446, 0.3805, 0.251]], "relaxed_in": "r²SCAN+rVV10", "starting_structure": "a calculated one from the Open Quantum Materials Database"}, "values": {"refractive_index_at_long_wavelengths": 3.64, "electronic_permittivity": 13.2, "refractive_index_at_589_nm": 4.15, "refractive_index_at_589_nm_by_polarisation": {"along c": 3.56, "along b": 4.35, "perpendicular to the bc plane": 4.55}, "birefringence_at_long_wavelengths": 0.212, "birefringence_at_589_nm": 0.981, "abbe_number": null, "onset_of_direct_absorption_at_1_per_μm_eV": 0.79, "onset_above_band_gap_eV": 0.21, "onset_of_direct_absorption_at_10_per_μm_eV": 1.7, "direct_absorption_at_589_nm_per_μm": 34, "efficiency_of_an_ideal_solar_cell_0.5_μm_thick_by_direct_absorption_percent": 16.5}, "ground_state": {"method": "r²SCAN+rVV10", "program": "dft", "energy_above_hull_meV_per_atom": 20, "magnetic_order": "none"}, "notes_on_the_results": {"notes": ["Every transition is moved up by 0.29 eV, which makes the least direct gap 0.59 eV, as in HSE06. That is also its band gap.", "The transition across r²SCAN+rVV10's least direct gap, at Γ, is allowed: its Kane energy 2|p|²/m is 4.1 eV, as a mean over polarisations.", "Some polarisation reaches 1 per μm at 0.63 eV, and at 0.85 eV all of them do, a spread of 0.22 eV.", "Up to 8 eV, the mean ε₂, smoothed, has peaks of 13 at 2.2 eV and 16 at 4.5 eV.", "Light of 589 nm lies above the direct gap, so the index there is the real part of a complex one, which we haven't tested and which can change fast with the wavelength. The mean index doesn't rise from 656 nm to 486, where it is 4.49 and 3.43, so it has no Abbe number.", "Sunlight (AM1.5G) offers 62.8 mA/cm² above the band gap of 0.59 eV, of which a film 500 nm thick on a mirror, with no reflection at its front, absorbs 56.3. With only the radiative loss of a perfect absorber with that gap, a film's efficiency would be 16.5%.", "Spin–orbit coupling, which is left out, narrows the least direct gap by 0.08 eV, and may move the onsets by as much.", "The onsets share the error of HSE06's gap. In our tests on 27 semiconductors to which it gave under 1 eV, HSE06 missed the measured gap by 0.2 eV on average.", "The remaining notes are on the crystal's structure and ground state.", "In r²SCAN+rVV10, a gap as narrow as this crystal's is often half the real one, or less."]}, "run_times": {"this_property": ["HSE06 single point with band energies, 2 runs (8 atoms, 75 k-points): 96 s (bands at 4 k-points) and 4.8 min (bands at 5 k-points) on 16 vCPUs.", "r²SCAN+rVV10 single point with independent-particle optics, 2 runs (8 atoms, 128 k-points): 24 s (1 k-point for the optics, 11 empty bands) and 5.7 min (42 empty bands) on 4 vCPUs (AMD EPYC).", "Together these used 2.1 vCPU-hours."]}}